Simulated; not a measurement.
{"material": "amorphous Si₈₄Mg₁₆ oxynitride with 30% N", "nominal_atomic_percent": {"Mg": 6.15, "N": 18.46, "O": 43.08, "Si": 32.31}, "how_its_cells_were_made": "The learned potential PET-MAD-S 1.6 cooled 6 melts of about 98 atoms (starting temperature 3900 to 4200 K) at 85 to 92 K/ps, with its pressure corrected to DFT's, to 45% of their starting temperature, and then to 300 K in a few ps. VASP, in r²SCAN+rVV10 without spin, then relaxed each glass's atoms and volume at 0 K. Springs kept the hot anions from pairing. So fast a quench leaves more disorder than a real glass has, and the composition may really crystallise or unmix.", "cell": "Number 4 of 6. One cell's values scatter about the glass's.", "atoms_in_the_cell": {"Mg": 6, "N": 18, "O": 41, "Si": 31}, "structure": {"method": "A learned potential's quench, last relaxed in r²SCAN+rVV10 by our DFT code.", "cubic_cell_side_angstrom": 10.768, "positions_angstrom": {"Mg": [[0.84, 6.04, 5.8], [0.17, 3.43, 4.54], [3.31, 2.98, 10.1], [5.04, 8.07, 7.31], [2.58, 8.16, 2.8], [8.12, 2.42, 5.86]], "N": [[4.22, 4.28, 0.67], [0.2, 10.32, 4.19], [8.99, 3.43, 8.18], [4.77, 6.1, 7.91], [9.18, 5.34, 2.79], [9.82, 4.93, 5.68], [6.66, 7.57, 8.83], [0.42, 7.55, 3.17], [8.72, 8.2, 6.95], [8.45, 0.06, 0.85], [6.25, 8.54, 5.66], [6.48, 8.84, 0.7], [7.91, 1.93, 9.78], [4.64, 8.53, 3.13], [3.63, 9.18, 5.76], [2.39, 10.21, 2.48], [6.39, 4.28, 9.46], [6.53, 2.33, 7.26]], "O": [[8.24, 5.84, 7.88], [3.62, 5.68, 3.1], [2.31, 5.35, 7.22], [2.56, 6.78, 1.17], [4.24, 4.87, 5.52], [2.97, 10.52, 10.56], [0.01, 5.49, 8.03], [8.92, 8.68, 4.45], [3.56, 3.11, 3.58], [0.42, 8.59, 8.22], [8.96, 8.06, 1.74], [2.97, 1.82, 1.21], [1.72, 4.66, 4.67], [4.89, 0.01, 1.57], [4.02, 3.4, 7.7], [0.77, 8.57, 10.76], [10.1, 1.91, 5.43], [7.06, 9.74, 2.88], [1.71, 3.75, 9.35], [7.71, 6.44, 4.91], [10.17, 10.43, 6.7], [9.75, 10.37, 9.45], [7.18, 10.14, 9.2], [0.03, 0.4, 1.71], [10.32, 2.0, 10.64], [2.73, 10.37, 7.97], [4.44, 1.32, 9.01], [10.75, 6.27, 0.84], [1.78, 6.42, 9.58], [1.27, 1.96, 3.25], [0.36, 8.09, 5.73], [4.28, 1.01, 6.39], [6.94, 4.22, 1.5], [9.13, 4.26, 0.11], [5.72, 6.23, 10.74], [9.07, 2.58, 2.11], [9.22, 7.8, 9.62], [1.76, 0.73, 5.9], [4.79, 9.31, 9.14], [7.78, 3.72, 4.5], [1.9, 4.17, 1.82]], "Si": [[7.95, 9.32, 1.55], [3.08, 10.64, 6.38], [10.27, 8.85, 6.93], [1.04, 0.27, 2.92], [3.75, 10.58, 9.18], [5.63, 9.41, 2.11], [9.44, 4.87, 7.35], [9.6, 1.3, 1.21], [4.9, 8.82, 4.74], [6.28, 8.92, 9.81], [2.45, 2.77, 2.44], [3.29, 4.58, 4.27], [7.24, 3.02, 8.61], [10.54, 8.66, 4.23], [8.57, 4.12, 1.67], [1.47, 5.14, 8.65], [10.43, 8.91, 9.61], [8.3, 0.28, 9.93], [9.99, 6.82, 2.19], [4.9, 2.02, 7.48], [5.85, 4.63, 0.36], [3.93, 4.93, 7.11], [1.24, 7.01, 0.19], [9.3, 2.99, 9.86], [8.27, 7.39, 8.35], [5.91, 5.97, 9.11], [7.82, 7.98, 5.44], [0.17, 0.54, 5.59], [8.55, 5.11, 4.48], [3.18, 5.24, 1.57], [3.3, 0.19, 1.33]]}}, "density": {"method": "The volume that VASP's r²SCAN+rVV10 gave after the learned potential's quench.", "known_error": "It was 4% from the measured density (root mean square) in 45 oxide glasses and dense films.", "g_per_cm3": 2.56}, "thermal_conductivity": {"method": "Calculated by the harmonic theory of Allen and Feldman, in r²SCAN+rVV10 without spin, by our plane-wave PAW DFT code. That relaxed the cell's atoms again at its volume, to 0.003 eV/Å, and found its force constants by perturbation theory, at 500 eV and Γ. They were interpolated to 4×4×4 wavevectors, with the long-ranged forces of the Born charges. A mode's diffusivity sums its couplings to the others by the heat flux, and we gave that sum's delta function a Gaussian's standard deviation of 1.6 meV, which is four spacings of the lower half of the modes. The modes have Bose–Einstein statistics, and the structure is frozen at every temperature. Anharmonicity, the long free paths of sound waves, any electrons' heat and a film's interfaces are left out.", "known_error": "It usually reads low, and it failed its check on films. For about 55 bulk oxide glasses at room temperature, it gave a median 0.8 of the measured value, and 0.65 to 1.1 for eight in ten. About a quarter of those were measured as diffusivities, which we multiplied by our own heat capacities. For 19 oxide and nitride films the median was 0.8 too, but that range was 0.5 to 1.6, and it predicted the changes between one laboratory's films no better than assuming none. In–Zn and In–Ga–Zn oxides read 0.45 to 0.75, and no oxide of Hf or Zr could be checked. Other temperatures are nearly unchecked, and the cold values can be much lower still, as Si₃N₄'s was at 100 K.", "at_300_k_w_per_m_k": 0.973, "along_x_y_and_z_at_300_k_w_per_m_k": [0.92, 0.984, 1.02], "by_temperature_w_per_m_k": {"100 K": 0.439, "150 K": 0.639, "200 K": 0.783, "250 K": 0.891, "300 K": 0.973, "400 K": 1.09, "500 K": 1.16, "600 K": 1.21}}, "dielectric_response": {"method": "Perturbation theory in r²SCAN+rVV10 by our DFT code, on a shifted 2×2×2 mesh, with the ions' part from the harmonic modes at Γ. One soft mode can dominate that part in a cell.", "known_error": "These weren't themselves checked against measurements. In 356 oxide cells both constants were a median 2% above those of a method in VASP, whose static constant erred by about 25% against measured oxides. That one was 1.6 to 1.8 times too high for five of nine films with much La or Zr, and only 0.4 to 0.6 of the four highest measured constants, those of Nb₂O₅, SrTa₂O₆, LaLuO₃ and a bismuth borate.", "electronic_dielectric_constant": 2.74, "static_dielectric_constant": 5.98, "mean_born_charges_e": {"Mg": 2.08, "N": -2.08, "O": -1.74, "Si": 3.1}}, "run_times": ["r²SCAN+rVV10 relaxation, perturbation theory with a field and Allen–Feldman sums in our DFT code (96 atoms): 349 s on 16 vCPUs (AMD EPYC)."]}